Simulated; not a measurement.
{"formula": "CdGeAsP", "space_group": "I2_12_12_1", "property": "effective masses", "method": {"name": "r²SCAN without spin–orbit coupling or phonons, as the bare bands' conductivity masses, averaged over each edge's carriers at 300 K", "program": "The DFT code and BoltzTraP2 26.3.1", "known_error": "In our tests against HSE06 with spin–orbit coupling, r²SCAN's mean masses were 8% off for the electrons of 12 semiconductors and 13% off for the holes of nine, which were mostly too light."}, "notes": ["A carrier's mass is the harmonic mean over directions.", "The distance to the next band is the least at one k-point, among the states within 0.1 eV of the edge."], "values": {"electron_mass_mₑ": 0.067, "electron_masses_by_direction_mₑ": {"along c": 0.059, "along a": 0.069, "along b": 0.076}, "electron_density_of_states_mass_mₑ": 0.062, "effective_density_of_conduction_states_at_300_K_per_cm3": 3.9e+17, "conduction_bottom_at": "Γ", "distance_to_the_next_conduction_band_eV": 0.84, "hole_mass_mₑ": 0.3, "hole_masses_by_direction_mₑ": {"along c": 0.19, "along a": 0.39, "along b": 0.47}, "hole_density_of_states_mass_mₑ": 0.34, "effective_density_of_valence_states_at_300_K_per_cm3": 5e+18, "valence_top_at": "Γ", "distance_to_the_next_valence_band_eV": 0.1}, "structure": {"cell": {"a": 5.822, "b": 5.905, "c": 11.08}, "sites": [["Cd", "4c", 0, 0.25, 0.1162], ["Ge", "4c", 0, 0.25, 0.622], ["As", "4a", 0.2748, 0, 0.25], ["P", "4b", 0.25, 0.5369, 0]], "relaxed_in": "r²SCAN", "starting_structure": "a calculated one from the Materials Project"}, "ground_state": {"method": "r²SCAN", "program": "dft", "energy_above_hull_meV_per_atom": 6, "magnetic_order": "none"}, "notes_on_the_results": {"notes": ["The remaining notes are on the crystal's structure and ground state.", "At its size, the gap in r²SCAN is typically 20 to 40% too narrow, by our tests, and can be under half the real one."]}, "run_times": {"this_property": ["r²SCAN single point with band energies (8 atoms, 128 k-points, bands at 48 k-points): 20 s on 4 vCPUs (AMD EPYC).", "r²SCAN single point with band energies, 5 runs (8 atoms, 128 k-points): from 14 s (bands at 167 k-points) to 26 s (bands at 320 k-points) on 16 vCPUs, summing to 93 s.", "BoltzTraP2, band interpolation and Boltzmann transport (8 atoms, 4 bands, 698 irreducible k-points): 26 s on 4 vCPUs (AMD EPYC).", "Together these used 28 vCPU-minutes."]}}